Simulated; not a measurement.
{"formula": "Sc2Au8Al", "space_group": "Immm", "property": "Bader charges", "method": {"name": "r²SCAN, with Bader's analysis of the density", "program": "our DFT code", "known_error": "In our tests on over 100 crystals, our DFT code's and VASP's mean charges of an element differed by 0.01 e in the median, and by about 0.3 e at most, in perchlorates, where our DFT code's match a calculation with all the electrons."}, "notes": ["Sites are numbered by element in the order of the structure's list, and are given only where an element's atoms differ by 0.05 e or more.", "A Bader charge is not an oxidation state: in a salt it's usually smaller, and in an alloy it also counts how the atoms share the space.", "Our own script averages the atoms' charges, and gives any maximum of the density on a bond between two like atoms of a non-metal or metalloid to those atoms.", "Electrons between the atoms, as in an electride, count as an atom's unless the density has a maximum there.", "The values leave out spin–orbit coupling."], "structure": {"cell": {"a": 4.715, "b": 6.479, "c": 12.965}, "sites": [["Sc", "4i", 0, 0, 0.1994], ["Au", "4g", 0, 0.2245, 0], ["Au", "4j", 0.5, 0, 0.3257], ["Au", "8l", 0, 0.2826, 0.3685], ["Al", "2c", 0.5, 0.5, 0]], "relaxed_in": "r²SCAN", "starting_structure": "a calculated one from the Alexandria database"}, "values": {"mean_charges_e": {"Sc": 1.73, "Au": -0.68, "Al": 2.0}, "charges_of_unlike_sites_e": {"Au1": -0.51, "Au2": -0.5, "Au3": -0.86}, "mean_basin_volumes_Å3": {"Sc": 10.2, "Au": 21.4, "Al": 6.3}}, "ground_state": {"method": "r²SCAN", "program": "our DFT code", "energy_above_hull_meV_per_atom": 46, "magnetic_order": "none"}, "run_times": {"this_property": ["Our DFT code, r²SCAN single point with Bader charges (11 atoms, 432 k-points): 40 s on 4 vCPUs (Intel Xeon)."]}}